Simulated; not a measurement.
{"formula": "HfTiO4", "space_group": "P2/c", "property": "point defect", "of": {"defect": "N on O's site", "site": ["O", "4g", 0.2544, 0.4355, 0.9944]}, "method": {"name": "HSE06 supercell at one k-point, with the atoms held where r²SCAN left them after a search in PBEsol, and corrected for its size", "program": "VASP 6.6.1, with our DFT code for the band gap and the permittivities, and pydefect 0.10.1 for the correction", "known_error": "Only two deep acceptors' levels were checked, which were 0.06 and 0.13 eV deeper than measured."}, "notes": ["In such a compound of Ti, HSE06's gap may be too wide as well as too narrow, and the levels' depths err with it.", "The remaining notes are on the crystal's structure and ground state.", "In a wide-gap oxide of Ti, V, Nb, Ta, Mo or W, the gap in r²SCAN is typically 0 to 15% below the measured edge of absorption, by our tests."], "caution": "Some of these results are doubtful; see the notes after them.", "values": {"host_band_gap_eV": 4.83, "stable_charges": [3, 1, -1], "further_charges_may_be_stable": true, "transition_levels": [{"charges": "+3/+1", "above_valence_band_eV": 1.95, "below_conduction_band_eV": 2.87}, {"charges": "+1/-1", "above_valence_band_eV": 2.0, "below_conduction_band_eV": 2.83}]}, "structure": {"cell": {"a": 4.884, "b": 5.163, "c": 5.021, "beta": 97}, "sites": [["Hf", "2e", 0, 0.2369, 0.25], ["Ti", "2f", 0.5, 0.6971, 0.25], ["O", "4g", 0.2377, 0.0764, 0.5902], ["O", "4g", 0.2544, 0.4355, 0.9944]], "relaxed_in": "r²SCAN", "starting_structure": "a calculated one from the Alexandria database"}, "ground_state": {"method": "r²SCAN", "program": "our DFT code", "energy_above_hull_meV_per_atom": 17, "magnetic_order": "none"}, "notes_on_the_results": {"notes": ["Charges from +3 to −1 were calculated, in a supercell of 96 atoms whose images lie 10.3 Å apart. There, at one mean-value k-point, away from Γ, VASP relaxed 17 defect structures with PBEsol, and then, with r²SCAN, the best at each charge that the defect held. A relaxation stops, often at its first step in the second functional, once it is predicted to gain under 4 meV more in the first or 8 meV in the second, and that gain is counted. One that runs out of steps may have up to 50 meV left. The size correction (after Kumagai and Oba) uses a static permittivity of 19 to 44 by axis. Of two sites it is on the one that is lowest at a charge of −1, by 0.38 eV in PBEsol. Its other charges were started only there, and on another site its levels may differ.", "VASP then ran HSE06 on five of the defect's structures and on the perfect cell, with the atoms held. Those are the states that were stable in r²SCAN or might become so, and the hybrid hasn't tested any other charge. The valence-band top is the perfect cell's highest level, moved by r²SCAN's step from its k-point to the true top, and the gap of 4.8 eV is HSE06's by our DFT code. These values leave out spin–orbit coupling, which hardly changes the ground state's gap.", "As the Fermi level rises through the gap, the defect's charge goes from +3 to +1, then −1. (+3/+1) lies 1.95 eV above the valence-band top and 2.87 eV below the conduction-band bottom. It takes more than one electron at once (negative U), and there the charge +2 lies 0.64 eV higher. (+1/−1) lies 2.00 eV above the valence-band top and 2.83 eV below the conduction-band bottom. It takes more than one electron at once (negative U), and there the charge 0 lies 0.47 eV higher.", "Counting from the valence-band top, the study from r²SCAN's energies, in the same gap, has (+3/−1) at 1.85 eV.", "At a charge of −1, it has 2 Ti at 1.90 to 2.00 Å and 2 Hf at 2.14 to 2.28 Å, where O had 2 Ti at 1.94 to 2.13 Å and 2 Hf at 2.15 to 2.35 Å. At a charge of +1, it has 1 O at 1.49 Å, 2 Ti at 2.01 to 2.23 Å and 2 Hf at 2.21 to 2.47 Å, where O had 2 Ti at 1.94 to 2.13 Å and 2 Hf at 2.15 to 2.35 Å, and one O atom has moved 1.0 Å towards the defect's site. At a charge of +3, it has 2 O at 1.42 to 1.46 Å, 1 Ti at 2.06 Å and 1 Hf at 2.32 Å, where O had 2 Ti at 1.94 to 2.13 Å and 2 Hf at 2.15 to 2.35 Å (of which 1 Hf is now 3.43 Å away and 1 Ti is now 3.31 Å away), and lies 1.3 Å off the site.", "No charge more positive than +3 was calculated, though it may reach one, so a level may be missing. Only the nearest neighbours are listed, so longer bonds may be left out."]}, "run_times": {"this_property": ["Our DFT code, r²SCAN single point (12 atoms, 90 k-points): 10 s on 4 vCPUs (AMD EPYC).", "Our DFT code, HSE06 single point with band energies (12 atoms, 40 k-points, bands at 5 k-points): 46 s on 16 vCPUs (AMD EPYC).", "Our DFT code, r²SCAN single point with band energies (12 atoms, 160 k-points, bands at 4 k-points): 12 s on 4 vCPUs (AMD EPYC).", "Our DFT code, r²SCAN DFPT Γ-point phonons, permittivity and Born charges with their ground state (12 atoms, 90 k-points, further k-points of its own for the field's response): 23 s on 16 vCPUs (AMD EPYC).", "pydefect, finite-size charge corrections, 22 runs: 2 to 4 s each on 4 vCPUs, summing to 58 s.", "Its runs, timed or not, include those on the perfect crystal, and the semilocal search for the defect's structures."]}}